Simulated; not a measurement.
{"step": "CH2C(O)CHCC* → CCCHCO* + CH2*", "face": "CoSi₂(111)", "about": "Part of a network of reactions for the thermal atomic layer deposition of CoSi2 on itself. The slab was cut from the crystal at rev-vdW-DF2's lattice (a = 5.349 Å), and is 10.7 Å thick, with its lowest 50% of atoms held and Si outermost. In rev-vdW-DF2 it had the lowest surface energy of 18 endings of 9 low-index faces that aren't polar, each in its smallest cell, at chemical potentials midway between those of the film's equilibria with its two neighbouring solids. In rev-vdW-DF2's tests of this slab with Cl, CO and an adatom, a finer k-mesh than the energies' moved an energy of adsorption by up to 0.02 eV (1.6%), a wider cell (where the site was the same) by 0.01 eV (1.2%), and more held layers by 0.09 eV (7.5%), where the percentages are of those energies' mean size.", "method": "Plane-wave PAW DFT in our DFT code. rev-vdW-DF2 made the structures and vibrations, from starts that learned potentials proposed, and r²SCAN+rVV10, optB88-vdW and RPBE are single points on those structures. optB88-vdW is close kin to rev-vdW-DF2, so their agreement shows little, and RPBE has no dispersion, so it binds large fragments too weakly. A star marks what is adsorbed. Each fragment is alone in its cell on a clean face, where a film that grows is crowded and rough. Energies are electronic, with no zero-point energy unless they say so. The slab is Co36Si72, with its lowest 54 atoms held, in a cell of 1.12 nm² by 27.5 Å, with a dipole correction. Its k-mesh is 2×2 shifted for structures and 3×3 shifted for energies, which are extrapolated from a Gaussian smearing of 0.2 eV. Each energy had a search for lower electronic states. rev-vdW-DF2's also tested for a magnet, and the other methods have spin only where it found one. Wavenumbers are with the slab held still, so by the reduced mass the stretch of a bond to one of its atoms is too low, by up to about half where that atom is much the lighter. Reactants and products are each at their lowest found, and apart, from runs that aren't among those timed here. Atoms count as bonded within 1.22 times the sum of their covalent radii plus 0.1 Å, and hollows of different stacking aren't told apart.", "search": "The learned potential PET-MAD began 18 scans and 40 guesses with the bonds half made, and refined the lowest, which it also tried at 24 other places. Another learned potential climbed from 32 copies of the lowest tops. DFT tried 1 of the lowest paths, and a lower one may exist. Moves between sites and conformers are taken to be faster than the step. One calculator jumped between all these structures, which is the likely cause of any warning on its trajectory's energy.", "known_errors": ["Against 15 barriers of small molecules on Ru, Rh, Ir and NiAl, derived from measurements (three are those of functionals that match molecular beams, one of them RPBE), the mean absolute error was 0.41 eV (46% of the mean size) in rev-vdW-DF2, 0.50 (55%) in r²SCAN+rVV10, 0.35 (39%) in optB88-vdW and 0.16 (18%) in RPBE. On average rev-vdW-DF2 put the 7 from the gas 0.56 eV (77%) too low, the 5 splittings on the surface 0.29 eV (31%) too low and the 3 recombinations 0.28 eV (22%) too high. In rev-vdW-DF2, 29 differences between them of over 0.2 eV (0.87 on average) were 58% off, and 86% had the right sign. So rev-vdW-DF2 missed our pass mark (0.2 eV and 25%, with differences under 50% off and 85% right in sign). RPBE met it. Trends between faces are barely tested. No measured case had a halogen, a precursor or a large ligand, or was on Mo or a silicide.", "A random 162 steps were searched again on PET-MAD alone, about three times as hard and from another seed. In rev-vdW-DF2 its top was over 0.1 eV lower (about 14% of a typical barrier) in 24, and that much higher in 11. Only 10 of the lower ones were converged saddles that lead to the products, and those were at most 0.5 eV lower.", "As a test of the program alone, VASP made r²SCAN+rVV10 single points on the same structures for 1099 steps of smaller fragments without spin. Its barriers differed from our DFT code's by a mean 0.004 eV (0.6% of their mean size), and by at most 0.03."], "outcome": "The top is a saddle that was converged on DFT's forces, with a negative curvature along its mode. DFT relaxations from its two sides gave the structures before and after it. Those could stop at 0.05 eV/Å, so either may be a shelf and no true minimum.", "top_above_the_reactants_eV": {"rev-vdW-DF2": 1.28, "r²SCAN+rVV10": 1.34, "optB88-vdW": 1.38, "RPBE": 1.27, "range": "0.11 eV, 8% of their mean size (0.10 eV without RPBE)"}, "reaction_energy_eV": {"rev-vdW-DF2": 0.81, "r²SCAN+rVV10": 0.85, "optB88-vdW": 0.85, "RPBE": 0.64, "range": "0.21 eV, 27% of their mean size (0.04 eV without RPBE)", "signs": "agree"}, "rates": {"about": "By transition-state theory, at kT/h over the highest in free energy of the top and the two sides, with no tunnelling, diffusion or count of equivalent paths. Where two fragments meet, a constant is per site, and is to be multiplied by both coverages. The adsorbate's atoms vibrate harmonically on a rigid slab, with imaginary modes and those under 50 cm⁻¹ raised to that, which understates the entropy of what is loosely bound.", "°C": [200, 300, 400], "forward": {"rev-vdW-DF2_zero_point_change_to_the_top_eV": -0.11, "rev-vdW-DF2_prefactor_over_the_top_at_300_°C_per_s": "1.1e+13", "log10_rate_constant_per_s": {"rev-vdW-DF2": [0.4, 2.7, 4.3], "r²SCAN+rVV10": [-0.3, 2.1, 3.8], "optB88-vdW": [-0.6, 1.8, 3.6], "RPBE": [0.5, 2.8, 4.4], "range": [1.1, 1.0, 0.8], "range_without_RPBE": [1.0, 0.9, 0.7]}}, "backward": {"rev-vdW-DF2_zero_point_change_to_the_top_eV": 0.0, "rev-vdW-DF2_prefactor_over_the_top_at_300_°C_per_s": "1.1e+12", "log10_rate_constant_per_s": {"rev-vdW-DF2": [7.0, 7.8, 8.4], "r²SCAN+rVV10": [6.8, 7.7, 8.3], "optB88-vdW": [6.4, 7.4, 8.0], "RPBE": [5.4, 6.5, 7.3], "range": [1.6, 1.3, 1.1], "range_without_RPBE": [0.6, 0.4, 0.4]}}}, "in_rev-vdW-DF2": {"apart": {"CH2C(O)CHCC*": "C to 1 Co and 1 Si (×2); C to 1 Si; O to 1 Co and 1 Si", "CH2*": "C to 1 Co and 1 Si", "CCCHCO*": "C to 1 Co and 1 Si; C to 1 Co; O to 1 Si"}, "along_the_path": {"before": {"eV_against_the_top_on_the_structures_mesh": -0.6, "parting_C5–C6_Å": 1.46, "bonded": "C to 1 Co and 1 Si (×2); C to 1 Co; O to 1 Si"}, "top": {"eV_against_the_top_on_the_structures_mesh": 0.0, "parting_C5–C6_Å": 2.02, "bonded": "C to 1 Co and 1 Si (×4); O to 1 Si"}, "after": {"eV_against_the_top_on_the_structures_mesh": -0.05, "parting_C5–C6_Å": 2.34, "bonded": "C to 1 Co and 1 Si (×4); O to 1 Si"}}, "at_the_top": {"bonds_to_the_slab_Å": {"C1–Si(s)": [1.82], "C1–Co(s)": [1.97], "C2–Si(s)": [1.93], "C2–Co(s)": [2.19], "C5–Co(s)": [1.99], "C5–Si(s)": [2.25], "C6–Si(s)": [1.88], "C6–Co(s)": [2.1], "O9–Si(s)": [1.72]}, "own_bonds_Å": {"C1–C2": 1.36, "C2–C3": 1.43, "C3–H4": 1.09, "C3–C5": 1.4, "C6–H7": 1.1, "C6–H8": 1.1, "C5–O9": 1.38}, "bader_charge_e": -3.1, "bader_charges_e": {"C1": -0.92, "C2": -0.6, "C3": 0.0, "H4": 0.07, "C5": 0.31, "C6": -0.8, "H7": 0.08, "H8": 0.05, "O9": -1.28}, "work_function_eV": {"clean": 5.15, "with_it": 4.92}, "d_band_centre_of_the_bonded_atoms_when_clean_eV": -1.26, "largest_move_of_a_slab_atom_Å": 0.35, "wavenumbers_cm-1": "209i 181 198 255 290 324 381 406 434 446 486 572 626 654 714 726 912 959 991 1035 1163 1326 1335 1453 2984 3054 3070", "structure_Å": "C1 0.00 0.00 1.18; C2 -0.83 1.07 1.34; C3 -2.05 1.40 1.99; H4 -2.44 0.81 2.83; C5 -2.89 2.36 1.40; C6 -2.46 4.33 1.46; H7 -3.28 4.42 2.19; H8 -1.48 4.32 1.94; O9 -4.23 2.29 1.74; Co(s) -0.81 0.07 -0.61; Si(s) 1.17 -1.03 0.25; Si(s) -0.62 2.33 -0.10; Co(s) -2.63 3.27 -0.34; Si(s) -4.72 2.23 0.09; Si(s) -2.63 5.62 0.09"}}, "run_times": ["a search for a fragment's poses with the learned potential PET-MAD (117 atoms): 1,025 s on 16 vCPUs (AMD EPYC).", "a search for a step's saddles with the learned potential PET-MAD (117 atoms): 1,924 s on 16 vCPUs (AMD EPYC).", "rev-vdW-DF2 search for a saddle and its ends in our DFT code, with the learned potential PET-MAD choosing the steps (117 atoms): 484 s on 16 vCPUs (AMD EPYC).", "rev-vdW-DF2 relaxation of a slab in our DFT code (108 atoms): 32 s on 16 vCPUs (AMD EPYC).", "rev-vdW-DF2 single point on a slab in our DFT code, with a search for lower electronic states, 3 runs (108 to 117 atoms): 19 to 440 s each on 16 vCPUs (AMD EPYC).", "r²SCAN+rVV10 single point on a slab in our DFT code, with a search for lower electronic states, 2 runs (108 to 117 atoms): 115 to 214 s each on 16 vCPUs (AMD EPYC).", "optB88-vdW single point on a slab in our DFT code, with a search for lower electronic states, 2 runs (108 to 117 atoms): 45 to 72 s each on 16 vCPUs (AMD EPYC).", "RPBE single point on a slab in our DFT code, with a search for lower electronic states, 2 runs (108 to 117 atoms): 34 to 76 s each on 16 vCPUs (AMD EPYC).", "searches for saddles and their ends with a learned potential, and not DFT (117 atoms): 25 s on one shared H100.", "rev-vdW-DF2 force constants of an adsorbate by finite differences in our DFT code, 2 runs (117 atoms): 495 to 630 s each on 16 vCPUs (AMD EPYC)."]}